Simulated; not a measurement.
{"material": "amorphous SiO₂/largely crystalline HfO₂ with an oxide layer of 75% Ba and 25% Yb", "family": "dipole layers between amorphous silica and largely crystalline hafnia", "design": {"dopant": "Yb", "codopant": "Ba", "share": 75}, "added_cations_1e14_per_cm2": {"Ba": 5.44, "Yb": 1.81}, "method": "Learned potentials made this structure. NEP89 quenched the two films, and PET-MAD relaxed them, and then, with every mass set to 25 u, melted the middle of the stack at 5000 K, held it at 3200 K for 4.5 ps, cooled it to 1400 K in 9 ps and then to 100 K, and relaxed it. r²SCAN in VASP at 420 eV (PAW, Γ point, dipole correction) then relaxed it for up to 12 steps, towards 0.12 eV/Å. Atoms tagged 0 stayed where the potentials put them, and those tagged 2 moved as one body. A threshold shift is the vacuum step of a blank, which is the same stack with a layer of HfO₂, less this stack's. The learned potential is poor for open 4f shells, so it melted Lu in place of Yb, and only the DFT relaxation tells the two apart. There Yb is trivalent, with its 4f electrons held in the core, so their levels are left out of the gap. Our DFT code has no PAW file of Eu, Gd or Yb with 4f in the core, so VASP calculated these cells. The undoped ones are our DFT code's.", "check_against_measurements": "This method missed its check: for six elements, differences between mean shifts were 0.32 V off, where 0.25 was allowed and predicting no change gives 0.44. That supports a large change's direction, and not its size. The other quantities are unchecked. No measured shift was compared for Ba. No measured shift was compared for Yb.", "limits": "There is no silicon channel, gate metal or fixed charge, and the layer was put at the interface by hand. The potentials have no explicit long-range electrostatics. PET-MAD's energies favour large dipoles more than r²SCAN's do, so it probably exaggerates differences between layers. The slab's free faces can set its gap. The melt's height is fixed by an assumed volume for each oxide, which the added thickness mostly repeats.", "note": "This is one small glass. Its step scatters from glass to glass by 0.6 to 1.2 V, depending on the layer, so only the mean of many is a prediction. A state's shares are of its weight inside VASP's PAW spheres, and another division would give other shares.", "zero_of_the_shifts": "The blank only adds HfO₂ to HfO₂, which should shift nothing, yet its vacuum step lies 0.26 ± 0.05 V from that of the stack with no layer, for an unknown cause. So the zero of these shifts is unsure by about that much, and those from the blank were mostly more negative than the measured ones.", "threshold_shift_of_all_cells_V": {"mean": -1.179, "standard_error": 0.086, "cells": 127, "mean_from_the_stack_with_no_layer": -0.911}, "r2SCAN": {"vacuum_step_hafnia_less_silica_eV": -1.725, "slab_gap_eV": 3.534, "highest_filled_state_shares": {"O": 0.91, "Si": 0.0, "Hf": 0.04, "Yb": 0.02, "Ba": 0.03}, "lowest_empty_state_shares": {"O": 0.15, "Si": 0.0, "Hf": 0.85, "Yb": 0.0, "Ba": 0.0}, "threshold_shift_V": 0.132, "largest_force_left_eV_per_angstrom": 0.571, "dopants": {"Ba": {"effective_coordination_number": 5.14, "oxygen_bond_angstrom": 2.702, "share_of_its_oxygens_on_Si": 0.36, "share_of_its_oxygens_on_Hf": 0.64}, "Yb": {"effective_coordination_number": 5.74, "oxygen_bond_angstrom": 2.232, "share_of_its_oxygens_on_Si": 0.0, "share_of_its_oxygens_on_Hf": 0.78}}, "Si_O_Si_bridges": 45, "oxygens_on_one_Si": 6, "O_O_bonds": 0}, "structure_from_the_learned_potentials": {"cell_angstrom": [10.5, 10.5, 30.0], "elements": "O O O Si O O Si O O Si Si Si O O Si Si O Si O Si O Si Si Si O O Si O Si O O O Si Si O O Si O O Si O O Si O O O O O O O O O O Si O Si Si O O Si O O O O O O O O Si O O O O O O O Hf Hf Hf Hf Hf Hf O Hf O Hf O O O O Hf O Hf O O O Hf O O Hf O O O O O O Hf Hf O O O O Hf Hf O O O O O O O O O O Hf O O O O O Hf Hf Hf Hf O Hf O Hf O O O O O Hf O O Yb Ba Ba Ba O Ba O O O Yb O O O Ba Ba", "tags": "10010000100000111011110111110010001010000100001011110011000110000111010121122221211111121222112222112211111121212121211121222121221122221212122111111111111111111", "positions_angstrom": [[0.938, 7.935, 11.833], [1.394, 6.51, 7.648], [8.62, 4.161, 5.39], [0.544, 6.518, 11.091], [8.257, 10.079, 8.93], [5.277, 7.773, 5.862], [3.845, 8.242, 6.43], [9.301, 0.424, 6.829], [5.031, 8.272, 10.442], [4.896, 7.31, 9.141], [1.675, 0.043, 9.016], [8.517, 4.153, 8.518], [9.757, 8.275, 7.562], [2.667, 0.768, 7.979], [8.446, 9.945, 10.573], [7.062, 2.238, 11.267], [4.016, 4.176, 11.636], [6.628, 7.547, 6.716], [4.256, 5.923, 9.697], [8.185, 6.36, 15.233], [4.083, 2.057, 10.162], [7.398, 7.522, 12.468], [4.367, 3.67, 6.433], [4.56, 8.151, 12.031], [7.939, 8.568, 11.327], [9.907, 5.574, 11.845], [8.419, 4.972, 11.421], [0.915, 10.181, 13.162], [2.022, 5.938, 6.265], [6.277, 7.185, 8.283], [5.731, 2.21, 12.223], [3.202, 4.806, 6.299], [3.911, 0.792, 6.968], [8.727, 9.536, 7.48], [6.54, 2.621, 9.765], [3.847, 7.892, 8.034], [0.916, 9.649, 11.671], [3.892, 2.138, 6.01], [4.679, 3.568, 8.022], [0.535, 7.675, 8.368], [0.061, 2.708, 6.559], [8.104, 3.404, 11.839], [7.195, 4.681, 6.061], [7.486, 8.92, 6.648], [1.434, 8.998, 8.612], [0.747, 5.16, 5.548], [9.548, 2.473, 16.774], [3.81, 9.864, 6.188], [10.433, 6.992, 9.692], [7.734, 0.762, 11.249], [8.31, 7.249, 13.782], [3.164, 1.984, 12.794], [7.202, 4.192, 7.599], [10.064, 4.243, 6.21], [5.956, 8.111, 12.923], [3.498, 5.575, 11.094], [5.148, 2.332, 8.951], [7.341, 6.294, 6.0], [0.371, 0.977, 8.815], [4.161, 2.565, 11.721], [1.967, 10.371, 10.616], [2.702, 7.331, 5.676], [9.688, 4.899, 7.661], [8.979, 2.593, 8.635], [5.714, 4.137, 5.583], [10.004, 9.964, 10.916], [3.869, 6.681, 12.2], [8.346, 4.986, 9.835], [9.943, 1.676, 7.683], [1.869, 5.597, 10.941], [5.21, 1.019, 7.964], [3.616, 9.247, 12.614], [10.0, 0.908, 24.61], [8.795, 7.538, 16.169], [0.738, 6.388, 16.776], [1.25, 3.301, 22.594], [3.003, 4.718, 23.075], [1.25, 2.056, 24.182], [8.256, 7.3, 24.185], [10.001, 7.627, 17.819], [6.502, 4.72, 23.074], [8.242, 2.314, 20.537], [4.902, 9.055, 19.05], [8.356, 9.109, 20.288], [1.261, 5.914, 19.733], [1.413, 7.659, 20.526], [9.059, 5.728, 18.151], [8.262, 8.55, 22.602], [6.397, 4.722, 20.908], [1.252, 5.829, 22.794], [10.003, 9.965, 23.088], [1.254, 8.55, 22.601], [1.157, 0.78, 20.369], [10.194, 9.862, 20.988], [10.006, 8.597, 24.564], [3.002, 8.599, 24.558], [8.252, 2.054, 24.18], [3.0, 3.351, 24.55], [8.023, 3.651, 19.218], [4.454, 0.437, 19.819], [10.001, 3.35, 24.555], [4.751, 0.58, 22.791], [9.832, 4.748, 21.028], [0.99, 3.674, 18.485], [6.425, 9.719, 21.003], [1.643, 3.837, 15.984], [8.329, 5.632, 19.982], [10.47, 4.415, 16.814], [4.753, 5.833, 22.786], [2.323, 1.094, 15.872], [6.499, 3.35, 24.546], [3.069, 4.533, 21.018], [3.0, 9.967, 23.084], [5.206, 7.958, 20.63], [3.006, 6.156, 24.603], [7.01, 7.255, 20.089], [8.254, 0.577, 22.795], [0.904, 0.834, 18.467], [1.321, 8.453, 18.746], [5.836, 1.899, 20.246], [3.001, 0.91, 24.606], [4.331, 3.84, 18.364], [1.249, 0.578, 22.797], [4.749, 3.307, 22.591], [6.501, 9.968, 23.083], [9.629, 7.428, 20.103], [6.503, 6.157, 24.602], [7.515, 0.505, 16.506], [8.257, 3.301, 22.593], [8.254, 5.83, 22.791], [9.218, 0.516, 17.427], [4.75, 3.633, 20.295], [4.75, 2.056, 24.176], [4.755, 7.303, 24.181], [10.002, 6.155, 24.607], [10.003, 4.716, 23.079], [8.42, 0.683, 19.456], [1.253, 7.302, 24.186], [2.817, 2.077, 20.138], [6.504, 8.599, 24.555], [9.125, 5.006, 15.279], [4.753, 8.555, 22.599], [6.499, 0.91, 24.604], [1.177, 4.027, 20.388], [10.492, 9.548, 16.662], [6.694, 5.997, 15.708], [2.54, 2.482, 17.551], [7.061, 3.448, 16.738], [0.903, 2.119, 14.053], [3.102, 6.315, 17.661], [3.856, 0.725, 18.022], [6.393, 8.678, 16.753], [10.305, 2.232, 20.69], [8.481, 9.002, 18.327], [3.384, 7.235, 20.462], [2.14, 9.912, 17.194], [2.878, 10.033, 20.907], [3.177, 8.484, 16.087], [7.257, 6.005, 11.866], [1.05, 7.946, 14.547], [4.237, 0.272, 14.343]]}, "structure_after_r2SCAN": {"cell_angstrom": [10.5, 10.5, 30.0], "elements": "O O O Si O O Si O O Si Si Si O O Si Si O Si O Si O Si Si Si O O Si O Si O O O Si Si O O Si O O Si O O Si O O O O O O O O O O Si O Si Si O O Si O O O O O O O O Si O O O O O O O Hf Hf Hf Hf Hf Hf O Hf O Hf O O O O Hf O Hf O O O Hf O O Hf O O O O O O Hf Hf O O O O Hf Hf O O O O O O O O O O Hf O O O O O Hf Hf Hf Hf O Hf O Hf O O O O O Hf O O Yb Ba Ba Ba O Ba O O O Yb O O O Ba Ba", "tags": "10010000100000111011110111110010001010000100001011110011000110000111010121122221211111121222112222112211111121212121211121222121221122221212122111111111111111111", "positions_angstrom": [[0.967, 8.054, 11.882], [1.394, 6.51, 7.648], [8.62, 4.161, 5.39], [0.593, 6.626, 11.157], [8.257, 10.079, 8.93], [5.277, 7.773, 5.862], [3.845, 8.242, 6.43], [9.301, 0.424, 6.829], [5.039, 8.295, 10.437], [4.896, 7.31, 9.141], [1.675, 0.043, 9.016], [8.517, 4.153, 8.518], [9.757, 8.275, 7.562], [2.667, 0.768, 7.979], [8.482, 10.004, 10.554], [7.109, 2.298, 11.232], [4.033, 4.216, 11.688], [6.628, 7.547, 6.716], [4.288, 5.933, 9.736], [8.67, 7.115, 15.325], [4.088, 2.099, 10.157], [7.532, 7.661, 12.486], [4.367, 3.67, 6.433], [4.656, 8.204, 12.048], [7.963, 8.618, 11.238], [9.974, 5.618, 11.847], [8.489, 5.033, 11.428], [0.998, 10.406, 13.138], [2.022, 5.938, 6.265], [6.277, 7.185, 8.283], [5.775, 2.278, 12.185], [3.202, 4.806, 6.299], [3.911, 0.792, 6.968], [8.727, 9.536, 7.48], [6.555, 2.641, 9.734], [3.847, 7.892, 8.034], [0.932, 9.776, 11.69], [3.892, 2.138, 6.01], [4.679, 3.568, 8.022], [0.535, 7.675, 8.368], [0.061, 2.708, 6.559], [8.129, 3.465, 11.825], [7.195, 4.681, 6.061], [7.486, 8.92, 6.648], [1.434, 8.998, 8.612], [0.747, 5.16, 5.548], [10.134, 3.291, 16.856], [3.81, 9.864, 6.188], [10.487, 7.032, 9.732], [7.766, 0.821, 11.23], [8.533, 7.686, 13.76], [3.225, 1.982, 12.756], [7.202, 4.192, 7.599], [10.064, 4.243, 6.21], [6.06, 8.2, 12.909], [3.549, 5.631, 11.153], [5.148, 2.332, 8.951], [7.341, 6.294, 6.0], [0.371, 0.977, 8.815], [4.195, 2.61, 11.703], [2.006, 10.398, 10.599], [2.702, 7.331, 5.676], [9.688, 4.899, 7.661], [8.979, 2.593, 8.635], [5.714, 4.137, 5.583], [10.026, 10.044, 10.926], [3.972, 6.73, 12.256], [8.339, 5.01, 9.837], [9.943, 1.676, 7.683], [1.927, 5.708, 11.022], [5.21, 1.019, 7.964], [3.731, 9.298, 12.685], [10.551, 1.93, 24.524], [9.432, 8.37, 16.028], [1.342, 7.163, 16.792], [1.802, 4.323, 22.508], [3.554, 5.74, 22.989], [1.801, 3.078, 24.096], [8.807, 8.322, 24.099], [10.606, 8.489, 17.722], [7.054, 5.742, 22.989], [8.865, 3.248, 20.495], [5.414, 9.966, 19.026], [8.925, 10.046, 20.244], [1.794, 6.87, 19.695], [1.929, 8.605, 20.505], [9.607, 6.711, 18.156], [8.813, 9.572, 22.517], [6.906, 5.74, 20.844], [1.803, 6.851, 22.709], [10.554, 10.987, 23.002], [1.805, 9.572, 22.516], [1.775, 1.75, 20.315], [10.762, 10.865, 20.918], [10.557, 9.619, 24.478], [3.553, 9.621, 24.472], [8.803, 3.076, 24.094], [3.551, 4.373, 24.464], [8.589, 4.601, 19.222], [5.057, 1.388, 19.812], [10.552, 4.372, 24.469], [5.302, 1.602, 22.705], [10.399, 5.717, 20.968], [1.692, 4.607, 18.42], [6.965, 10.696, 20.926], [2.09, 4.531, 15.838], [8.88, 6.607, 19.956], [11.056, 5.191, 16.781], [5.305, 6.855, 22.701], [2.983, 1.822, 15.84], [7.05, 4.372, 24.46], [3.624, 5.505, 20.94], [3.551, 10.989, 22.998], [5.747, 8.896, 20.593], [3.558, 7.178, 24.517], [7.569, 8.244, 20.013], [8.805, 1.599, 22.71], [1.6, 1.757, 18.411], [1.866, 9.328, 18.706], [6.424, 2.866, 20.206], [3.552, 1.932, 24.52], [4.916, 4.743, 18.317], [1.8, 1.6, 22.711], [5.3, 4.329, 22.506], [7.052, 10.99, 22.998], [10.185, 8.376, 20.162], [7.054, 7.179, 24.516], [8.171, 1.321, 16.47], [8.808, 4.323, 22.508], [8.805, 6.852, 22.705], [9.829, 1.339, 17.429], [5.301, 4.564, 20.246], [5.301, 3.078, 24.09], [5.306, 8.325, 24.096], [10.553, 7.177, 24.522], [10.554, 5.738, 22.994], [8.973, 1.61, 19.41], [1.804, 8.324, 24.1], [3.471, 2.993, 20.154], [7.056, 9.621, 24.469], [9.583, 5.751, 15.396], [5.304, 9.577, 22.513], [7.05, 1.932, 24.518], [1.739, 5.002, 20.324], [11.131, 10.427, 16.622], [7.231, 6.861, 15.986], [3.142, 3.322, 17.433], [7.57, 4.235, 16.804], [1.185, 2.378, 14.203], [3.7, 7.167, 17.748], [4.498, 1.662, 18.014], [7.004, 9.533, 16.826], [10.904, 3.199, 20.597], [9.135, 9.888, 18.292], [3.911, 8.211, 20.474], [2.78, 10.726, 17.213], [3.438, 10.994, 20.865], [3.826, 9.29, 16.095], [7.408, 6.088, 12.014], [1.747, 8.411, 14.501], [4.652, 0.509, 14.218]]}, "run_times": ["melt and quench of 2 cells with the learned potential PET-MAD, 64 runs (161 atoms): 2,278 to 5,481 s each on 4 vCPUs (AMD EPYC, Intel Xeon).", "r²SCAN relaxation in VASP, 127 runs (161 atoms): 1,347 to 9,140 s each on 16 vCPUs (AMD EPYC, Intel Xeon).", "HSE06 single point in VASP, 4 runs (161 atoms): 1,898 to 2,344 s each on 16 vCPUs (AMD EPYC)."]}